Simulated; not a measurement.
{"material": "amorphous Sc₀.₉Si₀.₁O₁.₅₅ on SiGe₃", "family": "amorphous insulators on silicon, germanium and other cubic channels", "design": {"channel": "SiGe3", "host": "Sc", "guest": "Si", "share": 0.1, "nitrogen": 0}, "what": "one periodic stack of amorphous Sc₀.₉Si₀.₁O₁.₅₅ and SiGe₃(001), with two interfaces", "formula": "Sc46Ge64O95Si29", "method": "A stack is periodic, with two abrupt interfaces on SiGe₃(001), and has no native oxide, interlayer, hydrogen or fixed charge. The insulator has just enough extra anions to take the electrons of the faces' cut bonds. The channel is an unstrained, ordered cell of eight atoms, and not a random alloy. The insulator was melted and quenched between the faces by the learned potential PET-MAD, with every mass set to 25 u, under restraints that keep the channel whole, its back bonds free of anions, the anions apart and the film unpolarised. Then r²SCAN relaxed it for up to about eight steps at one k-point, with the channel's inner planes held, and lined up the two sides by the potentials at their atoms. The insulator's edges are medians over 6 cells of the glass alone, which PET-MAD quenched and r²SCAN relaxed. They are from PBE0 with 1/ε∞ of exact exchange, in one snapshot of PET-MAD's zero-point and 300 K vibrations. The channel's edges are HSE06's at r²SCAN's lattice, with the valence edge raised as spin–orbit coupling raises r²SCAN's. The code is our DFT code, but for the channel's lattice and spin–orbit shift and the glass's ε∞, which are VASP's.", "check_against_measurements": {"summary": "This method failed its check, against internal photoemission from one group on 12 channels and photoemission from seven groups on silicon. Between channels, a change in the insulator's conduction edge over the channel's valence edge was 0.68 eV off (root mean square), where 0.5 was allowed and predicting no change gives 0.70. A change of insulator was 0.69 eV off for electrons, against 0.64, and 0.87 for holes, against 0.92. Without silica, both were about twice as far off as predicting no change. Against internal photoemission, the conduction edges of insulators other than silica lay 0.5 eV too low on silicon, on average, and 0.5 eV too high on germanium. Barriers for holes were 0.7 eV too high on average, and Al₂O₃'s and HfO₂'s on silicon 0.9 to 2.3 eV too high. Nine of the alloy channels weren't compared, SiGe among them. The channel's gap, which the barrier for electrons subtracts, is unchecked, as are the density, the permittivity and the bonds.", "properties": {}}, "caveats": ["The potential feels no long-range field, and it sets where the ions near the interface end up, and so the interface's dipole. Melting eight pairs again in r²SCAN moved their mean barriers by up to 0.7 eV, and the standard errors leave that out.", "A stack has a gap if r²SCAN gives it over 0.3 eV at its one k-point. The others are averaged in, and the mean is unsound if they are the majority.", "By our own rule, a cell is partly crystallised if its cations' strongest Bragg peak is over half a perfect crystal's. Glassy ones have 0.15 to 0.4 of it, and some lie between.", "The hybrid's gaps of these glasses can miss those of real films by about 2 eV either way. Silica's is 9.9 eV against a measured 8.9 (Afanas'ev and Stesmans, 2000)."], "this_stack": {"electron_barrier_ev": 3.077, "hole_barrier_ev": 2.271, "r2scan_gap_at_one_k_point_ev": 0.048}, "mean_of_all_stacks": {"electron_barrier_ev": 2.644, "hole_barrier_ev": 2.704, "percent_with_a_gap": 80.0}, "partly_crystallised": false, "strongest_bragg_peak_of_the_cations": 0.295, "mean_atom_of_the_channel_faces": {"bonds_to_insulator_anions": 1.875, "bonds_to_insulator_cations": 0.0, "bonds_along_the_face": 0.125, "share_with_under_four_bonds": 0.0}, "largest_force_left_ev_angstrom": 0.09, "quench_ps": 14.1, "structure_from_learned_potential": {"lattice_angstrom": [[11.229, 0.0, 0.0], [0.0, 11.229, 0.0], [0.0, 0.0, 31.238]], "sites_fractional": [["Ge", 0.9889, 0.9876, 0.4561], ["Ge", 0.2703, 0.2775, 0.4505], ["Ge", 0.0338, 0.5256, 0.4524], ["Ge", 0.2349, 0.7532, 0.4541], ["Ge", 0.5239, 0.0192, 0.446], ["Ge", 0.7259, 0.2318, 0.4464], ["Ge", 0.4892, 0.4847, 0.4481], ["Ge", 0.7698, 0.7732, 0.4467], ["Ge", 0.3745, 0.1295, 0.4052], ["Ge", 0.3753, 0.6362, 0.4078], ["Ge", 0.8805, 0.1249, 0.4066], ["Ge", 0.8832, 0.6256, 0.406], ["Si", 0.1355, 0.3873, 0.4047], ["Si", 0.1249, 0.8824, 0.4063], ["Si", 0.6264, 0.3781, 0.4021], ["Si", 0.6355, 0.8845, 0.4013], ["Si", 0.2494, 0.0025, 0.3617], ["Si", 0.2552, 0.5078, 0.3606], ["Si", 0.757, 0.0052, 0.3591], ["Si", 0.7538, 0.503, 0.3612], ["Ge", 0.0066, 0.2564, 0.3624], ["Ge", 0.0041, 0.7545, 0.3605], ["Ge", 0.501, 0.2518, 0.3592], ["Ge", 0.5052, 0.7549, 0.3612], ["Ge", 0.1264, 0.1236, 0.3145], ["Ge", 0.3736, 0.3764, 0.3145], ["Ge", 0.1264, 0.6236, 0.3145], ["Ge", 0.3736, 0.8764, 0.3145], ["Ge", 0.6264, 0.1236, 0.3145], ["Ge", 0.8736, 0.3764, 0.3145], ["Ge", 0.6264, 0.6236, 0.3145], ["Ge", 0.8736, 0.8764, 0.3145], ["Ge", 0.0014, 0.9986, 0.2686], ["Ge", 0.2486, 0.2514, 0.2686], ["Ge", 0.0014, 0.4986, 0.2686], ["Ge", 0.2486, 0.7514, 0.2686], ["Ge", 0.5014, 0.9986, 0.2686], ["Ge", 0.7486, 0.2514, 0.2686], ["Ge", 0.5014, 0.4986, 0.2686], ["Ge", 0.7486, 0.7514, 0.2686], ["Ge", 0.3736, 0.1236, 0.2237], ["Ge", 0.3736, 0.6236, 0.2237], ["Ge", 0.8736, 0.1236, 0.2237], ["Ge", 0.8736, 0.6236, 0.2237], ["Si", 0.1264, 0.3764, 0.2237], ["Si", 0.1264, 0.8764, 0.2237], ["Si", 0.6264, 0.3764, 0.2237], ["Si", 0.6264, 0.8764, 0.2237], ["Si", 0.2486, 0.9986, 0.1797], ["Si", 0.2486, 0.4986, 0.1797], ["Si", 0.7486, 0.9986, 0.1797], ["Si", 0.7486, 0.4986, 0.1797], ["Ge", 0.0014, 0.2514, 0.1797], ["Ge", 0.0014, 0.7514, 0.1797], ["Ge", 0.5014, 0.2514, 0.1797], ["Ge", 0.5014, 0.7514, 0.1797], ["Ge", 0.1264, 0.1236, 0.1348], ["Ge", 0.3736, 0.3764, 0.1348], ["Ge", 0.1264, 0.6236, 0.1348], ["Ge", 0.3736, 0.8764, 0.1348], ["Ge", 0.6264, 0.1236, 0.1348], ["Ge", 0.8736, 0.3764, 0.1348], ["Ge", 0.6264, 0.6236, 0.1348], ["Ge", 0.8736, 0.8764, 0.1348], ["Ge", 0.0079, 0.9957, 0.0877], ["Ge", 0.2533, 0.2469, 0.089], ["Ge", 0.0068, 0.4998, 0.0884], ["Ge", 0.2499, 0.7491, 0.0853], ["Ge", 0.5094, 0.9975, 0.0877], ["Ge", 0.7482, 0.2492, 0.0866], ["Ge", 0.5026, 0.5048, 0.0872], ["Ge", 0.7481, 0.7507, 0.0892], ["Ge", 0.3816, 0.1234, 0.0445], ["Ge", 0.383, 0.6292, 0.038], ["Ge", 0.8758, 0.1128, 0.0426], ["Ge", 0.8825, 0.6351, 0.0459], ["Si", 0.1412, 0.3795, 0.0448], ["Si", 0.1306, 0.8778, 0.0389], ["Si", 0.6344, 0.3897, 0.0428], ["Si", 0.6392, 0.8783, 0.0416], ["Si", 0.2832, 0.9834, 0.9985], ["Si", 0.2733, 0.4823, 0.9968], ["Si", 0.7999, 0.9525, 0.9976], ["Si", 0.7914, 0.4881, 0.0021], ["Ge", 0.9945, 0.2642, 0.0049], ["Ge", 0.9601, 0.7927, 0.9978], ["Ge", 0.4839, 0.2809, 0.003], ["Ge", 0.502, 0.7797, 0.9911], ["O", 0.2895, 0.326, 0.5714], ["O", 0.0235, 0.2242, 0.7757], ["O", 0.0903, 0.1366, 0.6254], ["Sc", 0.6307, 0.8897, 0.586], ["O", 0.9329, 0.4069, 0.8937], ["Sc", 0.1402, 0.8635, 0.5572], ["O", 0.1438, 0.2916, 0.6868], ["Sc", 0.3842, 0.9254, 0.5429], ["O", 0.2309, 0.0637, 0.9618], ["O", 0.778, 0.286, 0.583], ["Sc", 0.269, 0.3173, 0.845], ["O", 0.9896, 0.4806, 0.5035], ["Sc", 0.9921, 0.5981, 0.5666], ["O", 0.4156, 0.3823, 0.6334], ["O", 0.4509, 0.3203, 0.8232], ["O", 0.7693, 0.2715, 0.4989], ["O", 0.2434, 0.9493, 0.7725], ["Sc", 0.6729, 0.6255, 0.5452], ["O", 0.3702, 0.381, 0.9836], ["O", 0.5067, 0.6675, 0.8523], ["O", 0.3926, 0.7215, 0.7415], ["O", 0.2051, 0.5439, 0.9581], ["O", 0.3312, 0.1723, 0.8796], ["O", 0.0473, 0.621, 0.8706], ["Sc", 0.0619, 0.841, 0.8942], ["Sc", 0.5184, 0.7168, 0.7891], ["Sc", 0.0551, 0.5861, 0.805], ["Sc", 0.622, 0.9556, 0.7985], ["Sc", 0.4056, 0.977, 0.7464], ["Sc", 0.9841, 0.3202, 0.8332], ["O", 0.8852, 0.189, 0.8752], ["Si", 0.6105, 0.4875, 0.7421], ["Sc", 0.7842, 0.4412, 0.6227], ["Sc", 0.6759, 0.1798, 0.5507], ["O", 0.0969, 0.0084, 0.6977], ["Si", 0.8946, 0.2815, 0.9156], ["O", 0.5141, 0.7561, 0.5603], ["Sc", 0.2612, 0.6065, 0.734], ["Sc", 0.1638, 0.0974, 0.9041], ["O", 0.7415, 0.0125, 0.5581], ["O", 0.6182, 0.1323, 0.4695], ["O", 0.8984, 0.4623, 0.8036], ["O", 0.5448, 0.575, 0.7083], ["O", 0.0041, 0.9704, 0.7781], ["O", 0.2383, 0.016, 0.5556], ["O", 0.6303, 0.1779, 0.8811], ["Sc", 0.6973, 0.2404, 0.6954], ["O", 0.9805, 0.7366, 0.9442], ["O", 0.1753, 0.9705, 0.8546], ["O", 0.0203, 0.0145, 0.5113], ["Sc", 0.2122, 0.5956, 0.8968], ["Sc", 0.9743, 0.0036, 0.6499], ["O", 0.7526, 0.52, 0.7394], ["Sc", 0.8669, 0.8612, 0.8006], ["Sc", 0.8823, 0.8908, 0.5435], ["Sc", 0.8861, 0.3588, 0.5354], ["O", 0.5902, 0.4056, 0.8991], ["O", 0.3846, 0.3781, 0.4743], ["O", 0.8682, 0.8682, 0.6788], ["O", 0.0107, 0.7511, 0.5377], ["Sc", 0.7766, 0.6023, 0.8039], ["O", 0.0035, 0.2398, 0.9482], ["Sc", 0.6336, 0.762, 0.8817], ["Sc", 0.2137, 0.1357, 0.6751], ["O", 0.5079, 0.098, 0.7872], ["Sc", 0.9106, 0.1106, 0.7446], ["O", 0.5848, 0.5335, 0.7917], ["O", 0.2364, 0.7655, 0.8868], ["O", 0.1223, 0.7182, 0.7076], ["O", 0.9924, 0.9272, 0.5921], ["O", 0.2386, 0.5517, 0.6711], ["Sc", 0.4966, 0.4824, 0.8543], ["Sc", 0.1646, 0.3472, 0.7513], ["O", 0.6892, 0.9331, 0.8579], ["O", 0.3707, 0.1328, 0.7133], ["O", 0.3864, 0.9097, 0.6828], ["O", 0.9161, 0.4067, 0.6669], ["O", 0.1952, 0.6983, 0.7934], ["O", 0.7833, 0.5494, 0.9567], ["Sc", 0.2655, 0.4794, 0.6155], ["O", 0.0907, 0.4767, 0.6082], ["Sc", 0.4823, 0.159, 0.8494], ["Sc", 0.8945, 0.4156, 0.7379], ["O", 0.2608, 0.2163, 0.7862], ["O", 0.4944, 0.9976, 0.5889], ["Sc", 0.8409, 0.0127, 0.8923], ["O", 0.0623, 0.4992, 0.7369], ["Sc", 0.0357, 0.3064, 0.631], ["O", 0.508, 0.2562, 0.5676], ["O", 0.5773, 0.3477, 0.7357], ["O", 0.4781, 0.9525, 0.4922], ["Sc", 0.2776, 0.8342, 0.8284], ["Sc", 0.4226, 0.2676, 0.7585], ["Sc", 0.8093, 0.7392, 0.6392], ["O", 0.9629, 0.6598, 0.627], ["O", 0.6356, 0.8552, 0.6498], ["O", 0.3483, 0.5734, 0.5667], ["O", 0.811, 0.2625, 0.7438], ["O", 0.5659, 0.7604, 0.9411], ["O", 0.3495, 0.1567, 0.6282], ["O", 0.1485, 0.6256, 0.4672], ["O", 0.7673, 0.6412, 0.8691], ["O", 0.1153, 0.2117, 0.8567], ["Sc", 0.0623, 0.577, 0.6725], ["Sc", 0.1128, 0.8676, 0.7383], ["O", 0.7687, 0.7713, 0.5758], ["Sc", 0.4552, 0.4344, 0.5423], ["O", 0.6103, 0.0935, 0.6815], ["O", 0.6908, 0.7672, 0.7978], ["O", 0.5735, 0.881, 0.7358], ["O", 0.7121, 0.5953, 0.643], ["Sc", 0.4929, 0.767, 0.6892], ["O", 0.546, 0.2267, 0.9559], ["O", 0.8687, 0.8843, 0.4711], ["O", 0.445, 0.6662, 0.6352], ["O", 0.5804, 0.5023, 0.5795], ["O", 0.2577, 0.8222, 0.5032], ["O", 0.7682, 0.9836, 0.9493], ["O", 0.7739, 0.9968, 0.7638], ["O", 0.2947, 0.7965, 0.5861], ["O", 0.1879, 0.2119, 0.4903], ["O", 0.7139, 0.7103, 0.4923], ["O", 0.6565, 0.3645, 0.655], ["Sc", 0.4667, 0.0377, 0.6518], ["O", 0.8932, 0.3868, 0.0054], ["O", 0.3812, 0.8855, 0.9839], ["O", 0.4503, 0.8755, 0.8111], ["O", 0.1313, 0.4184, 0.816], ["O", 0.3244, 0.4776, 0.8717], ["O", 0.015, 0.2786, 0.5647], ["O", 0.0162, 0.995, 0.9189], ["Sc", 0.5482, 0.5079, 0.646], ["Sc", 0.1415, 0.0867, 0.8046], ["Sc", 0.1312, 0.1536, 0.5459], ["Si", 0.4008, 0.6986, 0.587], ["Si", 0.6319, 0.2786, 0.9178], ["O", 0.3205, 0.4291, 0.7487], ["O", 0.8295, 0.5202, 0.5626], ["O", 0.8488, 0.1039, 0.6828], ["O", 0.9179, 0.8737, 0.8594], ["Sc", 0.8954, 0.5878, 0.9079], ["O", 0.7663, 0.2853, 0.9392], ["Sc", 0.7188, 0.9551, 0.699], ["O", 0.9222, 0.7004, 0.7865], ["O", 0.5544, 0.5204, 0.4979], ["Si", 0.3949, 0.2682, 0.6009]]}, "structure_after_r2scan": {"lattice_angstrom": [[11.229, 0.0, 0.0], [0.0, 11.229, 0.0], [0.0, 0.0, 31.238]], "sites_fractional": [["Ge", 0.9779, 0.9739, 0.4562], ["Ge", 0.2606, 0.2697, 0.4498], ["Ge", 0.025, 0.5175, 0.4528], ["Ge", 0.2229, 0.7445, 0.4522], ["Ge", 0.5147, 0.0079, 0.4469], ["Ge", 0.7158, 0.2233, 0.4459], ["Ge", 0.4806, 0.4754, 0.4483], ["Ge", 0.7575, 0.7635, 0.4459], ["Ge", 0.368, 0.1219, 0.4055], ["Ge", 0.3713, 0.6309, 0.4085], ["Ge", 0.8757, 0.1198, 0.4078], ["Ge", 0.8762, 0.6199, 0.4059], ["Si", 0.1291, 0.3825, 0.4041], ["Si", 0.1166, 0.876, 0.4052], ["Si", 0.6203, 0.3727, 0.4023], ["Si", 0.6281, 0.8786, 0.4008], ["Si", 0.2442, 0.9975, 0.3614], ["Si", 0.2512, 0.5044, 0.361], ["Si", 0.7531, 0.0007, 0.3597], ["Si", 0.7491, 0.4979, 0.361], ["Ge", 0.0019, 0.2517, 0.3622], ["Ge", 0.9982, 0.7488, 0.3602], ["Ge", 0.4959, 0.2461, 0.3596], ["Ge", 0.5002, 0.7499, 0.3607], ["Ge", 0.1264, 0.1236, 0.3145], ["Ge", 0.3736, 0.3764, 0.3145], ["Ge", 0.1264, 0.6236, 0.3145], ["Ge", 0.3736, 0.8764, 0.3145], ["Ge", 0.6264, 0.1236, 0.3145], ["Ge", 0.8736, 0.3764, 0.3145], ["Ge", 0.6264, 0.6236, 0.3145], ["Ge", 0.8736, 0.8764, 0.3145], ["Ge", 0.0014, 0.9986, 0.2686], ["Ge", 0.2486, 0.2514, 0.2686], ["Ge", 0.0014, 0.4986, 0.2686], ["Ge", 0.2486, 0.7514, 0.2686], ["Ge", 0.5014, 0.9986, 0.2686], ["Ge", 0.7486, 0.2514, 0.2686], ["Ge", 0.5014, 0.4986, 0.2686], ["Ge", 0.7486, 0.7514, 0.2686], ["Ge", 0.3736, 0.1236, 0.2237], ["Ge", 0.3736, 0.6236, 0.2237], ["Ge", 0.8736, 0.1236, 0.2237], ["Ge", 0.8736, 0.6236, 0.2237], ["Si", 0.1264, 0.3764, 0.2237], ["Si", 0.1264, 0.8764, 0.2237], ["Si", 0.6264, 0.3764, 0.2237], ["Si", 0.6264, 0.8764, 0.2237], ["Si", 0.2486, 0.9986, 0.1797], ["Si", 0.2486, 0.4986, 0.1797], ["Si", 0.7486, 0.9986, 0.1797], ["Si", 0.7486, 0.4986, 0.1797], ["Ge", 0.0014, 0.2514, 0.1797], ["Ge", 0.0014, 0.7514, 0.1797], ["Ge", 0.5014, 0.2514, 0.1797], ["Ge", 0.5014, 0.7514, 0.1797], ["Ge", 0.1264, 0.1236, 0.1348], ["Ge", 0.3736, 0.3764, 0.1348], ["Ge", 0.1264, 0.6236, 0.1348], ["Ge", 0.3736, 0.8764, 0.1348], ["Ge", 0.6264, 0.1236, 0.1348], ["Ge", 0.8736, 0.3764, 0.1348], ["Ge", 0.6264, 0.6236, 0.1348], ["Ge", 0.8736, 0.8764, 0.1348], ["Ge", 0.0055, 0.9958, 0.088], ["Ge", 0.2502, 0.2477, 0.0897], ["Ge", 0.0039, 0.4995, 0.0887], ["Ge", 0.2482, 0.7489, 0.086], ["Ge", 0.5059, 0.9983, 0.088], ["Ge", 0.7474, 0.248, 0.0873], ["Ge", 0.5004, 0.5048, 0.0876], ["Ge", 0.7458, 0.7507, 0.09], ["Ge", 0.3718, 0.1191, 0.0447], ["Ge", 0.3767, 0.6269, 0.038], ["Ge", 0.8693, 0.1091, 0.0423], ["Ge", 0.8743, 0.6295, 0.0462], ["Si", 0.1329, 0.3752, 0.0449], ["Si", 0.1229, 0.8718, 0.0396], ["Si", 0.6276, 0.3832, 0.0437], ["Si", 0.6321, 0.8749, 0.042], ["Si", 0.2716, 0.9781, 0.9991], ["Si", 0.2649, 0.4787, 0.9985], ["Si", 0.7906, 0.9469, 0.9985], ["Si", 0.7796, 0.4826, 0.0032], ["Ge", 0.9843, 0.2613, 0.0049], ["Ge", 0.9503, 0.7865, 0.9982], ["Ge", 0.4748, 0.276, 0.0047], ["Ge", 0.4935, 0.7779, 0.9913], ["O", 0.2559, 0.2978, 0.5719], ["O", 0.9944, 0.2046, 0.7763], ["O", 0.0681, 0.1211, 0.6258], ["Sc", 0.6064, 0.877, 0.5846], ["O", 0.9078, 0.3938, 0.8939], ["Sc", 0.1155, 0.8618, 0.5539], ["O", 0.1166, 0.2742, 0.6877], ["Sc", 0.363, 0.9145, 0.5414], ["O", 0.2119, 0.0535, 0.9623], ["O", 0.7576, 0.2752, 0.582], ["Sc", 0.2414, 0.2997, 0.8448], ["O", 0.9768, 0.4695, 0.5029], ["Sc", 0.9735, 0.5875, 0.5661], ["O", 0.3943, 0.3713, 0.6275], ["O", 0.4236, 0.3029, 0.8232], ["O", 0.755, 0.2613, 0.4987], ["O", 0.2114, 0.9313, 0.772], ["Sc", 0.6559, 0.6129, 0.5442], ["O", 0.3642, 0.3795, 0.986], ["O", 0.4794, 0.6498, 0.8521], ["O", 0.3627, 0.7029, 0.7408], ["O", 0.1951, 0.5361, 0.9593], ["O", 0.3056, 0.1549, 0.879], ["O", 0.0217, 0.6065, 0.8712], ["Sc", 0.0399, 0.8244, 0.8942], ["Sc", 0.4892, 0.697, 0.7885], ["Sc", 0.0246, 0.5698, 0.8056], ["Sc", 0.5928, 0.9385, 0.7968], ["Sc", 0.3744, 0.9574, 0.7464], ["Sc", 0.9555, 0.3025, 0.8333], ["O", 0.8623, 0.1745, 0.8769], ["Si", 0.5811, 0.4686, 0.7415], ["Sc", 0.763, 0.4298, 0.622], ["Sc", 0.6572, 0.1677, 0.5497], ["O", 0.059, 0.9967, 0.7002], ["Si", 0.8727, 0.2688, 0.9167], ["O", 0.4931, 0.7401, 0.5592], ["Sc", 0.2287, 0.5893, 0.7345], ["Sc", 0.1411, 0.0813, 0.9041], ["O", 0.7195, 0.0011, 0.5577], ["O", 0.6064, 0.1249, 0.4683], ["O", 0.8699, 0.4448, 0.8031], ["O", 0.517, 0.5565, 0.7072], ["O", 0.972, 0.9522, 0.7799], ["O", 0.2217, 0.0093, 0.5555], ["O", 0.607, 0.1606, 0.8823], ["Sc", 0.6692, 0.2228, 0.6948], ["O", 0.9645, 0.7241, 0.9454], ["O", 0.1492, 0.9532, 0.8549], ["O", 0.0088, 0.9941, 0.511], ["Sc", 0.1882, 0.579, 0.8972], ["Sc", 0.9458, 0.9896, 0.6492], ["O", 0.7234, 0.5011, 0.739], ["Sc", 0.833, 0.8452, 0.8036], ["Sc", 0.86, 0.8789, 0.5426], ["Sc", 0.8704, 0.3474, 0.5354], ["O", 0.5677, 0.3892, 0.8983], ["O", 0.3747, 0.3691, 0.4732], ["O", 0.8409, 0.8537, 0.6779], ["O", 0.9911, 0.7397, 0.5365], ["Sc", 0.7475, 0.5835, 0.8036], ["O", 0.984, 0.2293, 0.9484], ["Sc", 0.6096, 0.7461, 0.8794], ["Sc", 0.1854, 0.1172, 0.6765], ["O", 0.4774, 0.0802, 0.7877], ["Sc", 0.8857, 0.0899, 0.7429], ["O", 0.5544, 0.5147, 0.7908], ["O", 0.2128, 0.7473, 0.8856], ["O", 0.0905, 0.7021, 0.7065], ["O", 0.9679, 0.9126, 0.5914], ["O", 0.2115, 0.5334, 0.6715], ["Sc", 0.4696, 0.4645, 0.8541], ["Sc", 0.1353, 0.3305, 0.7522], ["O", 0.6701, 0.9175, 0.8548], ["O", 0.3401, 0.1132, 0.7142], ["O", 0.3558, 0.8913, 0.6824], ["O", 0.896, 0.3975, 0.6664], ["O", 0.1616, 0.6844, 0.7922], ["O", 0.7623, 0.542, 0.9578], ["Sc", 0.2441, 0.4704, 0.6157], ["O", 0.07, 0.4631, 0.6074], ["Sc", 0.4585, 0.144, 0.8501], ["Sc", 0.8669, 0.3993, 0.7375], ["O", 0.2314, 0.1993, 0.7863], ["O", 0.4698, 0.9834, 0.5885], ["Sc", 0.8198, 0.9976, 0.8932], ["O", 0.0359, 0.4843, 0.7375], ["Sc", 0.0144, 0.2925, 0.6316], ["O", 0.4823, 0.2401, 0.5652], ["O", 0.548, 0.3288, 0.7349], ["O", 0.4738, 0.9409, 0.4937], ["Sc", 0.2493, 0.8178, 0.8275], ["Sc", 0.3936, 0.2479, 0.759], ["Sc", 0.7844, 0.7267, 0.6378], ["O", 0.9361, 0.6437, 0.626], ["O", 0.6065, 0.8398, 0.6483], ["O", 0.3271, 0.5571, 0.5638], ["O", 0.7871, 0.2448, 0.7415], ["O", 0.5511, 0.7544, 0.9405], ["O", 0.328, 0.1442, 0.6299], ["O", 0.1389, 0.6177, 0.4671], ["O", 0.7415, 0.6238, 0.8684], ["O", 0.0887, 0.1936, 0.8567], ["Sc", 0.0342, 0.5595, 0.672], ["Sc", 0.0778, 0.8484, 0.7396], ["O", 0.7458, 0.7594, 0.5744], ["Sc", 0.441, 0.4216, 0.5428], ["O", 0.5799, 0.0761, 0.6824], ["O", 0.6591, 0.7491, 0.7984], ["O", 0.5441, 0.8608, 0.7349], ["O", 0.6871, 0.5829, 0.6418], ["Sc", 0.4619, 0.749, 0.6886], ["O", 0.5253, 0.2152, 0.9568], ["O", 0.8529, 0.8762, 0.4697], ["O", 0.4141, 0.6468, 0.6331], ["O", 0.5652, 0.4877, 0.5788], ["O", 0.2401, 0.823, 0.4995], ["O", 0.7495, 0.9753, 0.9508], ["O", 0.7447, 0.9786, 0.762], ["O", 0.2717, 0.7824, 0.582], ["O", 0.1759, 0.2046, 0.489], ["O", 0.6992, 0.6991, 0.4909], ["O", 0.6356, 0.3513, 0.6546], ["Sc", 0.4399, 0.018, 0.6516], ["O", 0.8857, 0.3855, 0.0045], ["O", 0.373, 0.8834, 0.9846], ["O", 0.4214, 0.8571, 0.8099], ["O", 0.1014, 0.4011, 0.8165], ["O", 0.2972, 0.46, 0.8712], ["O", 0.9964, 0.2648, 0.5649], ["O", 0.9936, 0.9798, 0.9195], ["Sc", 0.5271, 0.494, 0.6451], ["Sc", 0.1117, 0.0691, 0.8048], ["Sc", 0.1334, 0.1619, 0.5492], ["Si", 0.3769, 0.6838, 0.5844], ["Si", 0.6106, 0.2637, 0.9182], ["O", 0.2905, 0.4121, 0.7497], ["O", 0.8111, 0.508, 0.5616], ["O", 0.8181, 0.0877, 0.6807], ["O", 0.8922, 0.8543, 0.8616], ["Sc", 0.8707, 0.5747, 0.9077], ["O", 0.7445, 0.2725, 0.9405], ["Sc", 0.6894, 0.9375, 0.6985], ["O", 0.8907, 0.6848, 0.7874], ["O", 0.5426, 0.5079, 0.4987], ["Si", 0.3704, 0.2497, 0.5994]]}, "definitions": "The barrier for holes is the channel's valence edge less the insulator's, and that for electrons is the insulator's conduction edge less the channel's. By our own rule, the glass's valence edge passes over one filled level for every 20 anions, which in oxides usually puts it 0.2 to 0.7 eV under the highest, and with nitrogen can put it further. Its conduction edge passes over up to as many empty levels that are spread over fewer than ten atoms.", "run_times": ["r²SCAN and HSE06 on the channel's crystal in our DFT code (8 atoms): 227 s on 16 vCPUs (AMD EPYC).", "melt, quench and vibrations of the glass with PET-MAD, 6 runs (107 atoms): 1,843 to 2,151 s each on 4 vCPUs (AMD EPYC).", "r²SCAN relaxation of the glass in our DFT code, 6 runs (107 atoms): 164 to 900 s each on 16 vCPUs (AMD EPYC, Intel Xeon).", "levels of the glass in our DFT code, once with HSE06 and twice with dielectric-dependent PBE0, 6 runs (107 atoms): 231 to 603 s each on 16 vCPUs (AMD EPYC, Intel Xeon).", "melt and quench of the insulator on the channel with PET-MAD, 10 runs (234 atoms): 525 to 1,523 s each on 16 vCPUs (AMD EPYC, Intel Xeon).", "r²SCAN relaxation of the stack in our DFT code, 10 runs (234 atoms): 217 to 832 s each on 16 vCPUs (AMD EPYC, Intel Xeon)."]}